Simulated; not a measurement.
{"material": "RhGe on GaSb(001)", "family": "semiconductors under one contact", "design": {"semiconductor": "GaSb", "face": "(001)", "contact": "RhGe"}, "name": "RhGe on GaSb(001)", "semiconductor": "GaSb", "semiconductor_face": "(001)", "contact": "RhGe", "contact_structure": "MnP type", "contact_space_group": "Pnma", "spin": "none, so any magnetic order is left out", "terminating_element": null, "segregated_element": null, "method": "Periodic cells of alternating semiconductor and contact, each with two interfaces and its own orientation of the contact, which takes the strain. The learned potential PET-MAD chose each cell's endings and arrangement. Our DFT code then relaxed all but the semiconductor's middle in r²SCAN (PAW, 480 eV). A barrier joins r²SCAN's Fermi level to the bulk's HSE06 band edges through the electrostatic potential in that middle, with spin–orbit coupling in the valence edge. It and the interface energy are means of the cell's two interfaces. The interface energy is against the bulk semiconductor and the strained contact, whose strain energy is the learned potential's, at the chemical potentials given, which are in the middle of any range that is left free, and against the pure element for any added atoms. That with no reservoir has each cell at the potentials that favour it least, of those that the two crystals allow. A relaxation has settled once its forces are under 0.12 eV/Å and the next step promises under 0.03 eV, or once they are under 0.35 eV/Å and two steps have gained under 0.03 eV.", "check_against_measurements": {"summary": "The calculated electron barriers were compared with 84 published values, for cleanly laid metals and a few silicides on 16 semiconductors, and their difference between two semiconductors under one contact was 0.42 eV off (root mean square), or 0.38 eV without two partly finished cases. Diamond, SiC, GaN and ZnO were then set aside, as their barriers had been 0.6 to 1.2 eV off in separate checks of changing the contact, and on the other eleven it was 0.30 eV off, against 0.58 eV for predicting none, with barriers that were 0.16 eV too low on average, and nearly 0.4 eV on ZnS, ZnTe and CdTe. The difference between two contacts on one III–V crystal was worse than predicting none, and so was that between two nitrides or other such compounds on Si or Ge. On Ge, counting a later comparison, six of the seven contacts that were calculated under 0.35 eV measure 0.49 to 0.60. The ordered alloys, InAs, GaSb, AlSb, AlP, BP, BAs, BeTe, CdSe, the polar faces of CdS, compound contacts on any of these but Si and Ge, hole barriers, interface energies and the effect of changing the face are unchecked.", "properties": {"electron barrier": {"bar": "missed, with an error in a change of 0.42 eV, against a bar of 0.40 and 1.50 for predicting no change, once two partly finished cases are counted", "least_change_taken_as_resolved": "0.45 eV"}}, "failed": {"a barrier's change between two contacts on one III–V crystal": "an error in a change of 0.22 eV, against a bar of 0.40 and 0.17 for predicting no change", "a barrier's change between two nitrides or other such compounds on Si or Ge": "an error in a change of 0.36 eV, against a bar of 0.40 and 0.26 for predicting no change"}}, "notes": ["every interface is clean and at 0 K; the search lets the outer 3 to 4 Å of each crystal mix, which for a reactive metal can take up most or all of the contact, as that may be only 11 Å thick", "the search is short and can miss the lowest arrangement, and the barriers have no image lowering or band bending", "the k-mesh is shifted to leave out the zone's centre, so states at a band's very edge aren't sampled; a negative barrier means that the Fermi level lies in the band, and its size is rough", "VASP supplied the band edges' small steps from the k-mesh to the true extrema, and the spin–orbit shift"], "caution": "Some of these results are doubtful; see the notes after them.", "electron_barrier_eV": 0.37, "hole_barrier_eV": 0.17, "hse06_band_gap_eV": 0.54, "interface_energy_J_per_m2": 0.68, "interface_energy_with_no_reservoir_J_per_m2": 1.16, "values_are": "means over the cells", "cells_without_a_result": 0, "barrier_standard_error_eV": 0.1, "barrier_standard_error_is": "from the 0.14 eV by which such a contact's cells usually scatter", "chemical_potentials_against_the_elements_eV": {"Ga": -0.23, "Sb": -0.23, "Rh": -0.56, "Ge": -0.56}, "cells": [{"contact_face": "(101)", "contact_strains_percent": [1.3, -2.1], "area_angstrom2": 112.8, "formula": "Ga54Ge52Rh62Sb49", "electron_barrier_eV": 0.43, "hole_barrier_eV": 0.1, "interface_energy_J_per_m2": 0.56, "k_mesh": [4, 2, 1], "largest_force_eV_per_angstrom": 0.082, "relaxation_settled": true, "thickest_mixed_layer_angstrom": 0.1, "contact_atoms": 114, "contact_atoms_over_3.6_angstrom_from_the_semiconductors": 64, "structure_from_the_learned_potential": {"lattice_angstrom": [[8.672, 0.0, 0.0], [0.0, 13.008, 0.0], [-3.042, 1.038, 40.672]], "species": ["Ge", "Ge", "Ge", "Ge", "Ge", "Ge", "Ge", "Ge", "Rh", "Rh", "Rh", "Rh", "Rh", "Rh", "Rh", "Rh", "Rh", "Ge", "Rh", "Rh", "Ge", "Ge", "Rh", "Rh", "Ga", "Rh", "Rh", "Rh", "Ga", "Ga", "Ga", "Ga", "Ga", "Sb", "Sb", "Sb", "Sb", "Sb", "Sb", "Ga", "Ga", "Ga", "Ga", "Ga", "Ga", "Sb", "Sb", "Sb", "Sb", "Sb", "Sb", "Ga", "Ga", "Ga", "Ga", "Ga", "Ga", "Sb", "Sb", "Sb", "Sb", "Sb", "Sb", "Ga", "Ga", "Ga", "Ga", "Ga", "Ga", "Sb", "Sb", "Sb", "Sb", "Sb", "Sb", "Ga", "Ga", "Ga", "Ga", "Ga", "Ga", "Sb", "Sb", "Sb", "Sb", "Sb", "Sb", "Ga", "Ga", "Ga", "Ga", "Ga", "Ga", "Sb", "Sb", "Sb", "Sb", "Sb", "Sb", "Ga", "Ga", "Ga", "Ga", "Ga", "Ga", "Sb", "Sb", "Sb", "Sb", "Sb", "Sb", "Ga", "Ga", "Ga", "Ga", "Ga", "Ga", "Sb", "Sb", "Sb", "Sb", "Sb", "Sb", "Sb", "Ga", "Ga", "Ga", "Ga", "Ga", "Rh", "Rh", "Rh", "Rh", "Ge", "Rh", "Ga", "Rh", "Rh", "Rh", "Rh", "Rh", "Rh", "Rh", "Rh", "Rh", "Ge", "Ge", "Ge", "Ge", "Ge", "Ge", "Ge", "Ge", "Ge", "Ge", "Ge", "Ge", "Ge", "Ge", "Ge", "Ge", "Rh", "Rh", "Rh", "Rh", "Rh", "Rh", "Rh", "Rh", "Rh", "Rh", "Rh", "Rh", "Rh", "Rh", "Rh", "Rh", "Ge", "Ge", "Ge", "Ge", "Ge", "Ge", "Ge", "Ge", "Ge", "Ge", "Ge", "Ge", "Ge", "Ge", "Ge", "Ge", "Rh", "Rh", "Rh", "Rh", "Rh", "Rh", "Rh", "Rh", "Rh", "Rh", "Rh", "Rh", "Rh", "Rh", "Rh", "Rh", "Ge", "Ge", "Ge", "Ge", "Ge", "Ge", "Ge", "Ge"], "cartesian_positions_angstrom": [[2.223, 4.877, -14.708], [2.23, 8.096, -14.709], [2.236, 11.344, -14.583], [2.222, 1.63, -14.569], [7.15, 1.611, -14.221], [7.149, 11.362, -14.214], [7.16, 4.875, -14.201], [7.162, 8.104, -14.204], [4.768, 8.031, -14.039], [4.777, 4.964, -14.021], [4.7, 1.69, -13.976], [4.711, 11.275, -13.974], [0.346, 6.487, -13.957], [0.37, 9.764, -13.95], [0.339, 3.22, -13.92], [0.405, 12.988, -13.888], [6.586, 0.038, -12.314], [4.078, 12.983, -12.336], [2.378, 4.947, -12.289], [2.414, 8.054, -12.287], [4.212, 3.382, -12.279], [4.273, 9.6, -12.24], [6.701, 9.679, -12.197], [6.643, 3.19, -12.118], [4.242, 6.489, -12.013], [2.411, 11.151, -11.987], [2.376, 1.817, -11.986], [6.732, 6.514, -11.939], [0.022, 8.082, -11.937], [8.649, 4.873, -11.931], [8.613, 11.363, -11.927], [8.574, 1.594, -11.875], [5.755, 1.508, -10.45], [2.172, 12.986, -10.059], [6.584, 11.65, -10.038], [2.119, 9.216, -9.992], [2.113, 3.786, -9.989], [6.442, 8.325, -9.959], [6.455, 4.694, -9.964], [4.435, 0.224, -8.606], [8.58, 12.833, -8.553], [8.636, 8.665, -8.448], [4.236, 4.371, -8.453], [8.616, 4.26, -8.452], [4.247, 8.785, -8.424], [4.342, 2.24, -6.866], [4.289, 6.564, -6.929], [4.365, 10.991, -6.939], [-0.046, 2.061, -6.958], [0.047, 6.462, -6.932], [0.008, 10.793, -6.858], [6.504, 10.84, -5.366], [6.504, 2.168, -5.366], [6.504, 6.504, -5.366], [2.168, 10.84, -5.366], [2.168, 2.168, -5.366], [2.168, 6.504, -5.366], [6.504, 13.008, -3.833], [6.504, 4.336, -3.833], [6.504, 8.672, -3.833], [2.168, 13.008, -3.833], [2.168, 4.336, -3.833], [2.168, 8.672, -3.833], [0.0, 8.672, -2.3], [0.0, 0.0, -2.3], [0.0, 4.336, -2.3], [4.336, 8.672, -2.3], [4.336, 0.0, -2.3], [4.336, 4.336, -2.3], [0.0, 10.84, -0.766], [0.0, 2.168, -0.766], [0.0, 6.504, -0.766], [4.336, 10.84, -0.766], [4.336, 2.168, -0.766], [4.336, 6.504, -0.766], [2.168, 6.504, 0.766], [2.168, 10.84, 0.766], [2.168, 2.168, 0.766], [6.504, 6.504, 0.766], [6.504, 10.84, 0.766], [6.504, 2.168, 0.766], [2.168, 8.672, 2.3], [2.168, 13.008, 2.3], [2.168, 4.336, 2.3], [6.504, 8.672, 2.3], [6.504, 13.008, 2.3], [6.504, 4.336, 2.3], [4.336, 4.336, 3.833], [4.336, 8.672, 3.833], [4.336, 0.0, 3.833], [0.0, 4.336, 3.833], [0.0, 8.672, 3.833], [0.0, 0.0, 3.833], [4.336, 6.504, 5.366], [4.336, 10.84, 5.366], [4.336, 2.168, 5.366], [0.0, 6.504, 5.366], [0.0, 10.84, 5.366], [0.0, 2.168, 5.366], [6.5, 2.238, 6.872], [6.506, 6.484, 6.843], [6.493, 10.816, 6.836], [2.176, 2.16, 6.964], [2.172, 6.498, 6.972], [2.175, 10.837, 6.96], [6.428, 13.008, 8.257], [6.421, 8.644, 8.317], [6.573, 4.395, 8.427], [2.166, 8.679, 8.556], [2.232, 4.316, 8.569], [2.176, 12.998, 8.576], [8.503, 12.929, 9.846], [8.52, 8.598, 9.877], [4.468, 4.444, 10.06], [0.031, 4.298, 10.092], [4.446, 12.992, 10.046], [4.403, 8.639, 10.069], [8.061, 10.766, 11.337], [8.104, 2.027, 11.439], [5.063, 2.219, 11.451], [8.538, 6.532, 11.514], [5.022, 10.828, 11.622], [4.532, 6.577, 11.779], [2.192, 4.098, 13.322], [2.452, 7.423, 13.394], [2.38, 10.762, 13.454], [2.415, 0.888, 13.467], [6.64, 6.024, 13.619], [6.875, 9.105, 13.789], [4.345, 9.221, 13.817], [-0.001, 1.062, 13.832], [8.668, 10.787, 13.831], [4.419, 12.325, 13.854], [6.903, 12.419, 13.876], [0.056, 7.503, 13.886], [6.864, 2.727, 13.96], [4.291, 2.51, 13.91], [2.044, 5.822, 15.472], [6.321, 4.444, 15.533], [1.994, 9.14, 15.546], [2.005, 12.364, 15.569], [1.945, 2.708, 15.577], [6.344, 10.754, 15.654], [6.321, 7.523, 15.637], [6.31, 0.95, 15.664], [3.922, 4.278, 15.699], [3.908, 7.519, 15.705], [3.92, 10.745, 15.77], [3.879, 0.978, 15.81], [0.1, 4.311, 16.133], [0.156, 1.024, 16.276], [0.162, 10.757, 16.294], [0.173, 7.499, 16.284], [6.747, 12.377, 17.474], [6.726, 2.691, 17.379], [6.762, 5.919, 17.444], [6.75, 9.131, 17.459], [3.017, 12.397, 17.965], [3.0, 2.674, 17.927], [3.007, 5.886, 17.897], [3.009, 9.13, 17.924], [4.885, 10.754, 18.148], [4.879, 1.038, 18.14], [4.898, 4.286, 18.108], [4.878, 7.512, 18.13], [0.564, 12.414, 18.131], [0.537, 2.703, 18.094], [0.574, 5.856, 18.107], [0.57, 9.127, 18.132], [2.554, 10.774, 19.866], [2.55, 1.051, 19.865], [2.562, 4.272, 19.856], [2.559, 7.499, 19.853], [6.892, 12.42, 19.896], [6.884, 2.66, 19.859], [6.89, 5.881, 19.875], [6.894, 9.143, 19.885], [0.095, 10.779, 20.027], [0.099, 1.049, 20.016], [0.104, 4.264, 20.032], [0.097, 7.503, 20.016], [5.049, 10.783, 20.59], [5.046, 1.036, 20.583], [5.041, 4.265, 20.561], [5.05, 7.515, 20.576], [2.963, 12.413, 21.685], [2.973, 2.65, 21.697], [2.974, 5.888, 21.68], [2.966, 9.14, 21.668], [7.92, 12.423, 22.259], [7.91, 2.635, 22.249], [7.918, 5.876, 22.239], [7.926, 9.163, 22.24], [1.122, 10.79, 22.393], [1.118, 1.034, 22.415], [1.121, 4.258, 22.401], [1.119, 7.511, 22.367], [5.463, 12.423, 22.423], [5.467, 2.658, 22.426], [5.468, 5.878, 22.406], [5.469, 9.152, 22.402], [7.459, 10.806, 24.174], [7.469, 1.03, 24.221], [7.453, 4.244, 24.188], [7.435, 7.524, 24.123], [3.111, 12.416, 24.146], [3.109, 2.648, 24.149], [3.12, 5.903, 24.112], [3.127, 9.143, 24.105], [5.003, 10.776, 24.307], [5.016, 1.027, 24.324], [5.001, 4.278, 24.323], [4.998, 7.522, 24.299], [1.278, 10.736, 24.827], [1.274, 1.021, 24.874], [1.272, 4.319, 24.841], [1.25, 7.527, 24.783]]}, "structure_relaxed_in_r2scan": {"lattice_angstrom": [[8.672, 0.0, 0.0], [0.0, 13.008, 0.0], [-2.949, 1.022, 40.658]], "species": ["Ge", "Ge", "Ge", "Ge", "Ge", "Ge", "Ge", "Ge", "Rh", "Rh", "Rh", "Rh", "Rh", "Rh", "Rh", "Rh", "Rh", "Ge", "Rh", "Rh", "Ge", "Ge", "Rh", "Rh", "Ga", "Rh", "Rh", "Rh", "Ga", "Ga", "Ga", "Ga", "Ga", "Sb", "Sb", "Sb", "Sb", "Sb", "Sb", "Ga", "Ga", "Ga", "Ga", "Ga", "Ga", "Sb", "Sb", "Sb", "Sb", "Sb", "Sb", "Ga", "Ga", "Ga", "Ga", "Ga", "Ga", "Sb", "Sb", "Sb", "Sb", "Sb", "Sb", "Ga", "Ga", "Ga", "Ga", "Ga", "Ga", "Sb", "Sb", "Sb", "Sb", "Sb", "Sb", "Ga", "Ga", "Ga", "Ga", "Ga", "Ga", "Sb", "Sb", "Sb", "Sb", "Sb", "Sb", "Ga", "Ga", "Ga", "Ga", "Ga", "Ga", "Sb", "Sb", "Sb", "Sb", "Sb", "Sb", "Ga", "Ga", "Ga", "Ga", "Ga", "Ga", "Sb", "Sb", "Sb", "Sb", "Sb", "Sb", "Ga", "Ga", "Ga", "Ga", "Ga", "Ga", "Sb", "Sb", "Sb", "Sb", "Sb", "Sb", "Sb", "Ga", "Ga", "Ga", "Ga", "Ga", "Rh", "Rh", "Rh", "Rh", "Ge", "Rh", "Ga", "Rh", "Rh", "Rh", "Rh", "Rh", "Rh", "Rh", "Rh", "Rh", "Ge", "Ge", "Ge", "Ge", "Ge", "Ge", "Ge", "Ge", "Ge", "Ge", "Ge", "Ge", "Ge", "Ge", "Ge", "Ge", "Rh", "Rh", "Rh", "Rh", "Rh", "Rh", "Rh", "Rh", "Rh", "Rh", "Rh", "Rh", "Rh", "Rh", "Rh", "Rh", "Ge", "Ge", "Ge", "Ge", "Ge", "Ge", "Ge", "Ge", "Ge", "Ge", "Ge", "Ge", "Ge", "Ge", "Ge", "Ge", "Rh", "Rh", "Rh", "Rh", "Rh", "Rh", "Rh", "Rh", "Rh", "Rh", "Rh", "Rh", "Rh", "Rh", "Rh", "Rh", "Ge", "Ge", "Ge", "Ge", "Ge", "Ge", "Ge", "Ge"], "cartesian_positions_angstrom": [[2.184, 4.896, -14.734], [2.204, 8.117, -14.729], [2.185, 11.364, -14.581], [2.195, 1.64, -14.587], [7.112, 1.654, -14.245], [7.118, 11.37, -14.182], [7.139, 4.899, -14.236], [7.135, 8.106, -14.229], [4.729, 8.061, -14.052], [4.731, 4.98, -14.041], [4.646, 1.708, -13.97], [4.672, 11.275, -13.952], [0.315, 6.51, -13.978], [0.339, 9.743, -13.95], [0.309, 3.233, -13.933], [0.354, 13.021, -13.897], [6.56, 0.134, -12.344], [4.059, 13.004, -12.322], [2.383, 4.977, -12.301], [2.416, 8.055, -12.3], [4.217, 3.416, -12.265], [4.291, 9.589, -12.204], [6.72, 9.625, -12.19], [6.644, 3.246, -12.138], [4.265, 6.51, -12.032], [2.428, 11.118, -11.962], [2.376, 1.88, -11.949], [6.73, 6.492, -11.945], [0.042, 8.036, -11.951], [8.668, 4.9, -11.963], [8.634, 11.359, -11.957], [8.591, 1.642, -11.906], [5.818, 1.542, -10.435], [2.244, 12.984, -10.063], [6.59, 11.67, -10.117], [2.139, 9.187, -10.002], [2.133, 3.833, -10.002], [6.467, 8.281, -9.956], [6.497, 4.701, -9.951], [4.486, 0.239, -8.58], [8.628, 12.779, -8.593], [8.656, 8.656, -8.437], [4.255, 4.391, -8.449], [8.644, 4.23, -8.424], [4.265, 8.779, -8.425], [4.332, 2.251, -6.86], [4.292, 6.57, -6.919], [4.369, 10.998, -6.943], [-0.054, 2.014, -6.972], [0.053, 6.452, -6.93], [0.012, 10.783, -6.855], [6.504, 10.84, -5.366], [6.504, 2.168, -5.366], [6.504, 6.504, -5.366], [2.168, 10.84, -5.366], [2.168, 2.168, -5.366], [2.168, 6.504, -5.366], [6.504, 13.008, -3.833], [6.504, 4.336, -3.833], [6.504, 8.672, -3.833], [2.168, 13.008, -3.833], [2.168, 4.336, -3.833], [2.168, 8.672, -3.833], [0.0, 8.672, -2.3], [0.0, 0.0, -2.3], [0.0, 4.336, -2.3], [4.336, 8.672, -2.3], [4.336, 0.0, -2.3], [4.336, 4.336, -2.3], [0.0, 10.84, -0.766], [0.0, 2.168, -0.766], [0.0, 6.504, -0.766], [4.336, 10.84, -0.766], [4.336, 2.168, -0.766], [4.336, 6.504, -0.766], [2.168, 6.504, 0.766], [2.168, 10.84, 0.766], [2.168, 2.168, 0.766], [6.504, 6.504, 0.766], [6.504, 10.84, 0.766], [6.504, 2.168, 0.766], [2.168, 8.672, 2.3], [2.168, 13.008, 2.3], [2.168, 4.336, 2.3], [6.504, 8.672, 2.3], [6.504, 13.008, 2.3], [6.504, 4.336, 2.3], [4.336, 4.336, 3.833], [4.336, 8.672, 3.833], [4.336, 0.0, 3.833], [0.0, 4.336, 3.833], [0.0, 8.672, 3.833], [0.0, 0.0, 3.833], [4.336, 6.504, 5.366], [4.336, 10.84, 5.366], [4.336, 2.168, 5.366], [0.0, 6.504, 5.366], [0.0, 10.84, 5.366], [0.0, 2.168, 5.366], [6.494, 2.231, 6.877], [6.501, 6.496, 6.838], [6.494, 10.805, 6.834], [2.174, 2.155, 6.956], [2.172, 6.499, 6.972], [2.179, 10.836, 6.956], [6.428, 12.995, 8.264], [6.446, 8.646, 8.336], [6.503, 4.404, 8.416], [2.202, 8.682, 8.553], [2.179, 4.31, 8.55], [2.178, 12.994, 8.559], [8.512, 12.912, 9.842], [8.566, 8.62, 9.882], [4.393, 4.428, 10.06], [-0.05, 4.302, 10.046], [4.444, 12.959, 10.04], [4.435, 8.652, 10.095], [8.085, 10.773, 11.369], [8.076, 2.028, 11.391], [5.029, 2.205, 11.429], [8.512, 6.533, 11.504], [5.07, 10.828, 11.643], [4.468, 6.549, 11.775], [2.102, 4.059, 13.367], [2.419, 7.406, 13.472], [2.378, 10.757, 13.482], [2.385, 0.888, 13.48], [6.51, 5.982, 13.6], [6.944, 9.101, 13.893], [4.343, 9.197, 13.829], [-0.016, 1.169, 13.817], [8.664, 10.85, 13.866], [4.415, 12.338, 13.862], [6.923, 12.497, 13.916], [-0.006, 7.341, 13.903], [6.816, 2.794, 13.853], [4.242, 2.517, 13.897], [2.037, 5.787, 15.51], [6.323, 4.383, 15.563], [2.003, 9.132, 15.537], [2.023, 12.391, 15.563], [1.96, 2.704, 15.619], [6.354, 10.799, 15.66], [6.321, 7.424, 15.627], [6.314, 1.098, 15.65], [3.936, 4.285, 15.732], [3.906, 7.495, 15.74], [3.91, 10.746, 15.776], [3.88, 0.998, 15.83], [0.087, 4.289, 16.15], [0.145, 1.054, 16.278], [0.171, 10.777, 16.319], [0.192, 7.484, 16.305], [6.759, 12.433, 17.439], [6.757, 2.701, 17.451], [6.774, 5.896, 17.471], [6.75, 9.128, 17.416], [3.032, 12.413, 17.941], [3.013, 2.673, 17.94], [3.012, 5.886, 17.929], [3.017, 9.129, 17.908], [4.895, 10.759, 18.114], [4.904, 1.063, 18.143], [4.904, 4.288, 18.135], [4.9, 7.504, 18.13], [0.562, 12.449, 18.116], [0.538, 2.706, 18.132], [0.565, 5.837, 18.131], [0.556, 9.117, 18.108], [2.561, 10.791, 19.834], [2.568, 1.026, 19.863], [2.575, 4.257, 19.867], [2.57, 7.53, 19.841], [6.893, 12.436, 19.885], [6.89, 2.659, 19.909], [6.898, 5.865, 19.903], [6.897, 9.151, 19.868], [0.092, 10.79, 20.022], [0.11, 1.045, 20.044], [0.116, 4.262, 20.076], [0.094, 7.51, 20.032], [5.045, 10.793, 20.56], [5.038, 1.025, 20.588], [5.03, 4.261, 20.596], [5.05, 7.526, 20.583], [3.0, 12.405, 21.692], [3.008, 2.636, 21.698], [3.004, 5.902, 21.665], [3.004, 9.166, 21.656], [7.939, 12.422, 22.226], [7.936, 2.63, 22.25], [7.953, 5.883, 22.23], [7.948, 9.174, 22.199], [1.148, 10.802, 22.37], [1.147, 1.025, 22.413], [1.155, 4.242, 22.396], [1.149, 7.533, 22.343], [5.477, 12.403, 22.422], [5.479, 2.623, 22.439], [5.487, 5.894, 22.408], [5.485, 9.187, 22.389], [7.504, 10.818, 24.162], [7.505, 1.015, 24.218], [7.484, 4.234, 24.177], [7.478, 7.538, 24.103], [3.132, 12.401, 24.162], [3.128, 2.629, 24.158], [3.145, 5.914, 24.107], [3.156, 9.168, 24.103], [5.041, 10.785, 24.323], [5.038, 1.009, 24.335], [5.019, 4.276, 24.305], [5.025, 7.536, 24.28], [1.293, 10.752, 24.813], [1.292, 1.01, 24.88], [1.294, 4.307, 24.831], [1.283, 7.539, 24.756]]}}, {"contact_face": "(001)", "contact_strains_percent": [4.1, -3.9], "area_angstrom2": 112.8, "formula": "Ga55Ge48Rh60Sb54", "electron_barrier_eV": 0.3, "hole_barrier_eV": 0.23, "interface_energy_J_per_m2": 0.79, "k_mesh": [4, 2, 1], "largest_force_eV_per_angstrom": 0.088, "relaxation_settled": true, "thickest_mixed_layer_angstrom": 0.0, "contact_atoms": 108, "contact_atoms_over_3.6_angstrom_from_the_semiconductors": 66, "structure_from_the_learned_potential": {"lattice_angstrom": [[4.336, 8.672, 0.0], [-8.672, 8.672, 0.0], [0.212, -2.919, 41.361]], "species": ["Rh", "Rh", "Rh", "Rh", "Rh", "Rh", "Ge", "Ge", "Ge", "Ge", "Ge", "Ge", "Ge", "Ge", "Ge", "Ge", "Ge", "Ge", "Rh", "Rh", "Rh", "Rh", "Rh", "Rh", "Rh", "Rh", "Rh", "Rh", "Rh", "Rh", "Ga", "Ga", "Sb", "Sb", "Sb", "Ga", "Sb", "Sb", "Ga", "Ga", "Ga", "Sb", "Ga", "Sb", "Sb", "Sb", "Sb", "Sb", "Sb", "Ga", "Ga", "Ga", "Ga", "Ga", "Ga", "Sb", "Sb", "Sb", "Sb", "Sb", "Sb", "Ga", "Ga", "Ga", "Ga", "Ga", "Ga", "Sb", "Sb", "Sb", "Sb", "Sb", "Sb", "Ga", "Ga", "Ga", "Ga", "Ga", "Ga", "Sb", "Sb", "Sb", "Sb", "Sb", "Sb", "Ga", "Ga", "Ga", "Ga", "Ga", "Ga", "Sb", "Sb", "Sb", "Sb", "Sb", "Sb", "Ga", "Ga", "Ga", "Ga", "Ga", "Ga", "Sb", "Sb", "Sb", "Sb", "Sb", "Sb", "Ga", "Ga", "Ga", "Ga", "Ga", "Ga", "Sb", "Sb", "Sb", "Sb", "Sb", "Sb", "Ga", "Ga", "Ga", "Ga", "Ga", "Ga", "Sb", "Sb", "Sb", "Sb", "Sb", "Sb", "Ga", "Ga", "Ga", "Ga", "Ga", "Ga", "Rh", "Rh", "Rh", "Rh", "Rh", "Rh", "Rh", "Rh", "Rh", "Rh", "Rh", "Rh", "Ge", "Ge", "Ge", "Ge", "Ge", "Ge", "Ge", "Ge", "Ge", "Ge", "Ge", "Ge", "Rh", "Rh", "Rh", "Rh", "Rh", "Rh", "Rh", "Rh", "Rh", "Rh", "Rh", "Rh", "Ge", "Ge", "Ge", "Ge", "Ge", "Ge", "Ge", "Ge", "Ge", "Ge", "Ge", "Ge", "Rh", "Rh", "Rh", "Rh", "Rh", "Rh", "Rh", "Rh", "Rh", "Rh", "Rh", "Rh", "Ge", "Ge", "Ge", "Ge", "Ge", "Ge", "Ge", "Ge", "Ge", "Ge", "Ge", "Ge", "Rh", "Rh", "Rh", "Rh", "Rh", "Rh"], "cartesian_positions_angstrom": [[1.527, 8.589, -17.388], [-1.37, 2.742, -17.397], [-2.116, 14.364, -17.359], [-4.998, 8.553, -17.371], [0.087, 5.684, -17.334], [-3.505, 11.464, -17.257], [-0.723, 7.993, -16.471], [-2.145, 5.059, -16.464], [0.723, 10.899, -16.456], [-5.762, 10.875, -16.419], [-7.236, 7.987, -16.423], [-4.337, 13.775, -16.369], [3.062, 7.659, -15.731], [0.187, 1.839, -15.725], [-3.502, 7.62, -15.714], [-4.896, 4.907, -15.712], [1.551, 4.844, -15.594], [-2.02, 10.51, -15.513], [-0.674, 4.018, -14.771], [2.245, 9.981, -14.749], [0.866, 7.248, -14.752], [-4.285, 9.846, -14.708], [-5.728, 7.116, -14.701], [-2.768, 13.091, -14.613], [-0.276, 11.658, -14.265], [-1.748, 8.289, -14.187], [-3.092, 5.662, -14.186], [-6.747, 11.498, -14.136], [-5.379, 14.363, -14.068], [-8.338, 8.528, -14.076], [-2.525, 3.462, -13.174], [-6.08, 9.133, -13.121], [-0.718, 6.062, -12.997], [-4.378, 11.84, -12.949], [0.246, 9.444, -12.951], [2.56, 7.765, -12.831], [-3.157, 15.053, -12.718], [-0.145, 2.064, -12.696], [-3.256, 8.982, -12.419], [-1.45, 12.704, -12.406], [1.741, 4.722, -12.372], [-4.47, 6.541, -12.153], [-2.27, 2.252, -10.9], [-6.418, 9.46, -10.156], [2.265, 8.442, -10.095], [-2.216, 4.702, -9.964], [-2.229, 9.402, -9.925], [-6.597, 12.423, -9.854], [-2.12, 12.29, -9.842], [-8.554, 8.714, -8.585], [0.04, 8.655, -8.54], [-4.394, 8.83, -8.467], [-4.374, 12.945, -8.459], [-0.112, 4.257, -8.402], [-4.288, 4.284, -8.385], [-0.028, 2.106, -6.878], [-0.002, 6.493, -6.948], [0.04, 10.786, -6.876], [-4.37, 6.56, -6.976], [-4.347, 10.876, -6.806], [-4.295, 15.189, -7.007], [-2.168, 15.176, -5.366], [-6.504, 10.84, -5.366], [2.168, 6.504, -5.366], [2.168, 10.84, -5.366], [-2.168, 6.504, -5.366], [-2.168, 10.84, -5.366], [-6.504, 8.672, -3.833], [-6.504, 13.008, -3.833], [2.168, 8.672, -3.833], [-2.168, 4.336, -3.833], [-2.168, 8.672, -3.833], [-2.168, 13.008, -3.833], [0.0, 13.008, -2.3], [-4.336, 8.672, -2.3], [-4.336, 13.008, -2.3], [4.336, 8.672, -2.3], [0.0, 4.336, -2.3], [0.0, 8.672, -2.3], [-4.336, 6.504, -0.766], [-4.336, 10.84, -0.766], [-4.336, 15.176, -0.766], [0.0, 2.168, -0.766], [0.0, 6.504, -0.766], [0.0, 10.84, -0.766], [2.168, 10.84, 0.766], [-2.168, 6.504, 0.766], [-2.168, 10.84, 0.766], [-2.168, 15.176, 0.766], [-6.504, 10.84, 0.766], [2.168, 6.504, 0.766], [-2.168, 4.336, 2.3], [-2.168, 8.672, 2.3], [-2.168, 13.008, 2.3], [-6.504, 8.672, 2.3], [-6.504, 13.008, 2.3], [2.168, 8.672, 2.3], [4.336, 8.672, 3.833], [0.0, 4.336, 3.833], [0.0, 8.672, 3.833], [0.0, 13.008, 3.833], [-4.336, 8.672, 3.833], [-4.336, 13.008, 3.833], [0.0, 2.168, 5.366], [0.0, 6.504, 5.366], [0.0, 10.84, 5.366], [-4.336, 6.504, 5.366], [-4.336, 10.84, 5.366], [-4.336, 15.176, 5.366], [-2.161, 15.134, 6.888], [-6.513, 10.882, 6.879], [2.161, 6.471, 6.901], [2.168, 10.814, 6.908], [-2.171, 6.542, 6.941], [-2.158, 10.84, 6.91], [-6.478, 8.682, 8.324], [2.074, 8.62, 8.44], [-2.186, 4.321, 8.448], [-2.226, 12.99, 8.482], [-6.495, 13.002, 8.497], [-2.037, 8.731, 8.518], [0.004, 0.013, 9.749], [-4.325, 8.868, 9.819], [-0.042, 12.88, 9.986], [-0.017, 4.444, 10.005], [-4.361, 12.997, 10.116], [0.084, 8.64, 10.341], [-4.175, 6.596, 11.116], [-0.286, 2.128, 11.269], [-4.418, 15.298, 11.549], [-4.254, 10.804, 11.694], [-0.436, 10.978, 11.992], [0.195, 6.317, 12.043], [1.779, 9.302, 12.528], [-6.34, 6.945, 12.591], [-6.861, 10.196, 12.765], [-2.037, 7.932, 13.042], [-3.126, 4.639, 13.309], [-5.431, 13.364, 13.382], [2.408, 7.075, 13.481], [-2.436, 10.262, 13.547], [-4.093, 6.876, 13.776], [0.934, 4.149, 13.758], [-0.505, 1.291, 13.832], [-1.185, 12.953, 13.826], [1.118, 11.118, 14.237], [-3.616, 14.616, 14.271], [-1.342, 5.847, 14.266], [-5.211, 11.167, 14.296], [-0.012, 8.471, 14.405], [-6.525, 8.493, 14.48], [-0.944, 3.329, 15.05], [-3.025, 12.132, 15.098], [-4.231, 9.031, 15.118], [0.841, 6.202, 15.249], [2.206, 8.974, 15.323], [-5.762, 6.184, 15.386], [-1.604, 9.517, 15.899], [-6.718, 12.226, 15.965], [-5.186, 15.223, 16.026], [-0.201, 12.278, 16.012], [-8.115, 9.434, 16.045], [-3.012, 6.524, 16.038], [-2.269, 4.182, 16.858], [-4.451, 12.853, 16.879], [0.647, 9.969, 16.951], [-5.809, 9.99, 16.936], [-0.765, 7.076, 16.951], [-2.959, 15.772, 17.005], [1.739, 5.594, 17.5], [3.19, 8.515, 17.592], [-1.897, 11.421, 17.538], [0.282, 2.753, 17.55], [-4.766, 5.618, 17.597], [-3.262, 8.581, 17.47], [-0.541, 5.071, 18.428], [0.917, 7.968, 18.472], [-4.134, 10.875, 18.464], [-1.971, 2.203, 18.448], [-2.716, 13.727, 18.446], [-5.537, 8.009, 18.455], [-5.411, 13.396, 19.236], [-3.927, 16.296, 19.306], [-0.36, 10.504, 19.238], [-6.844, 10.524, 19.224], [-3.226, 4.734, 19.273], [-1.773, 7.638, 19.219], [1.003, 4.205, 20.152], [2.452, 7.039, 20.145], [-2.615, 9.939, 20.171], [-0.43, 1.305, 20.162], [-1.174, 12.83, 20.155], [-4.018, 7.141, 20.172], [-1.521, 5.663, 20.764], [-0.08, 8.513, 20.79], [-5.141, 11.409, 20.774], [1.362, 11.4, 20.748], [-3.695, 14.254, 20.77], [-6.548, 8.575, 20.791], [0.73, 6.192, 21.69], [2.194, 9.056, 21.665], [-2.875, 11.941, 21.683], [-0.704, 3.293, 21.67], [-5.752, 6.184, 21.644], [-4.304, 9.084, 21.749], [-6.676, 12.318, 22.471], [-5.208, 15.187, 22.451], [-1.611, 9.41, 22.509], [-8.097, 9.438, 22.49], [-0.174, 12.315, 22.456], [-3.051, 6.548, 22.503], [-4.413, 12.848, 23.391], [-2.942, 15.747, 23.372], [0.661, 10.014, 23.351], [-5.835, 9.993, 23.437], [-2.25, 4.171, 23.358], [-0.8, 7.079, 23.416]]}, "structure_relaxed_in_r2scan": {"lattice_angstrom": [[4.336, 8.672, 0.0], [-8.672, 8.672, 0.0], [0.199, -2.89, 41.34]], "species": ["Rh", "Rh", "Rh", "Rh", "Rh", "Rh", "Ge", "Ge", "Ge", "Ge", "Ge", "Ge", "Ge", "Ge", "Ge", "Ge", "Ge", "Ge", "Rh", "Rh", "Rh", "Rh", "Rh", "Rh", "Rh", "Rh", "Rh", "Rh", "Rh", "Rh", "Ga", "Ga", "Sb", "Sb", "Sb", "Ga", "Sb", "Sb", "Ga", "Ga", "Ga", "Sb", "Ga", "Sb", "Sb", "Sb", "Sb", "Sb", "Sb", "Ga", "Ga", "Ga", "Ga", "Ga", "Ga", "Sb", "Sb", "Sb", "Sb", "Sb", "Sb", "Ga", "Ga", "Ga", "Ga", "Ga", "Ga", "Sb", "Sb", "Sb", "Sb", "Sb", "Sb", "Ga", "Ga", "Ga", "Ga", "Ga", "Ga", "Sb", "Sb", "Sb", "Sb", "Sb", "Sb", "Ga", "Ga", "Ga", "Ga", "Ga", "Ga", "Sb", "Sb", "Sb", "Sb", "Sb", "Sb", "Ga", "Ga", "Ga", "Ga", "Ga", "Ga", "Sb", "Sb", "Sb", "Sb", "Sb", "Sb", "Ga", "Ga", "Ga", "Ga", "Ga", "Ga", "Sb", "Sb", "Sb", "Sb", "Sb", "Sb", "Ga", "Ga", "Ga", "Ga", "Ga", "Ga", "Sb", "Sb", "Sb", "Sb", "Sb", "Sb", "Ga", "Ga", "Ga", "Ga", "Ga", "Ga", "Rh", "Rh", "Rh", "Rh", "Rh", "Rh", "Rh", "Rh", "Rh", "Rh", "Rh", "Rh", "Ge", "Ge", "Ge", "Ge", "Ge", "Ge", "Ge", "Ge", "Ge", "Ge", "Ge", "Ge", "Rh", "Rh", "Rh", "Rh", "Rh", "Rh", "Rh", "Rh", "Rh", "Rh", "Rh", "Rh", "Ge", "Ge", "Ge", "Ge", "Ge", "Ge", "Ge", "Ge", "Ge", "Ge", "Ge", "Ge", "Rh", "Rh", "Rh", "Rh", "Rh", "Rh", "Rh", "Rh", "Rh", "Rh", "Rh", "Rh", "Ge", "Ge", "Ge", "Ge", "Ge", "Ge", "Ge", "Ge", "Ge", "Ge", "Ge", "Ge", "Rh", "Rh", "Rh", "Rh", "Rh", "Rh"], "cartesian_positions_angstrom": [[1.506, 8.534, -17.414], [-1.371, 2.732, -17.394], [-2.131, 14.31, -17.365], [-5.01, 8.58, -17.369], [0.079, 5.676, -17.344], [-3.517, 11.413, -17.28], [-0.745, 7.963, -16.474], [-2.142, 5.036, -16.48], [0.71, 10.878, -16.499], [-5.775, 10.882, -16.419], [-7.256, 7.958, -16.461], [-4.337, 13.742, -16.367], [3.064, 7.607, -15.763], [0.211, 1.818, -15.703], [-3.525, 7.63, -15.723], [-4.903, 4.864, -15.725], [1.574, 4.842, -15.63], [-1.969, 10.464, -15.547], [-0.658, 4.0, -14.797], [2.224, 9.967, -14.729], [0.879, 7.218, -14.764], [-4.23, 9.908, -14.666], [-5.72, 7.11, -14.709], [-2.778, 12.989, -14.591], [-0.24, 11.631, -14.28], [-1.766, 8.182, -14.179], [-3.08, 5.619, -14.215], [-6.711, 11.561, -14.149], [-5.363, 14.331, -14.075], [-8.414, 8.492, -14.074], [-2.496, 3.404, -13.181], [-6.126, 9.172, -13.238], [-0.713, 5.997, -12.999], [-4.409, 11.853, -12.857], [0.17, 9.39, -13.008], [2.529, 7.727, -12.819], [-3.153, 15.017, -12.771], [-0.072, 2.063, -12.703], [-3.248, 9.008, -12.427], [-1.395, 12.687, -12.41], [1.755, 4.735, -12.33], [-4.468, 6.554, -12.212], [-2.106, 2.45, -10.841], [-6.441, 9.437, -10.146], [2.186, 8.594, -10.147], [-2.17, 4.839, -9.844], [-2.232, 9.406, -9.908], [-6.564, 12.387, -9.83], [-2.113, 12.308, -9.839], [-8.582, 8.714, -8.604], [0.002, 8.678, -8.528], [-4.405, 8.83, -8.452], [-4.348, 12.955, -8.441], [-0.048, 4.259, -8.348], [-4.296, 4.299, -8.36], [-0.031, 2.092, -6.867], [0.011, 6.513, -6.928], [0.036, 10.795, -6.866], [-4.376, 6.57, -6.951], [-4.345, 10.876, -6.803], [-4.305, 15.2, -6.998], [-2.168, 15.176, -5.366], [-6.504, 10.84, -5.366], [2.168, 6.504, -5.366], [2.168, 10.84, -5.366], [-2.168, 6.504, -5.366], [-2.168, 10.84, -5.366], [-6.504, 8.672, -3.833], [-6.504, 13.008, -3.833], [2.168, 8.672, -3.833], [-2.168, 4.336, -3.833], [-2.168, 8.672, -3.833], [-2.168, 13.008, -3.833], [0.0, 13.008, -2.3], [-4.336, 8.672, -2.3], [-4.336, 13.008, -2.3], [4.336, 8.672, -2.3], [0.0, 4.336, -2.3], [0.0, 8.672, -2.3], [-4.336, 6.504, -0.766], [-4.336, 10.84, -0.766], [-4.336, 15.176, -0.766], [0.0, 2.168, -0.766], [0.0, 6.504, -0.766], [0.0, 10.84, -0.766], [2.168, 10.84, 0.766], [-2.168, 6.504, 0.766], [-2.168, 10.84, 0.766], [-2.168, 15.176, 0.766], [-6.504, 10.84, 0.766], [2.168, 6.504, 0.766], [-2.168, 4.336, 2.3], [-2.168, 8.672, 2.3], [-2.168, 13.008, 2.3], [-6.504, 8.672, 2.3], [-6.504, 13.008, 2.3], [2.168, 8.672, 2.3], [4.336, 8.672, 3.833], [0.0, 4.336, 3.833], [0.0, 8.672, 3.833], [0.0, 13.008, 3.833], [-4.336, 8.672, 3.833], [-4.336, 13.008, 3.833], [0.0, 2.168, 5.366], [0.0, 6.504, 5.366], [0.0, 10.84, 5.366], [-4.336, 6.504, 5.366], [-4.336, 10.84, 5.366], [-4.336, 15.176, 5.366], [-2.155, 15.14, 6.885], [-6.516, 10.896, 6.877], [2.162, 6.453, 6.903], [2.176, 10.81, 6.917], [-2.18, 6.534, 6.936], [-2.161, 10.854, 6.894], [-6.478, 8.692, 8.314], [2.069, 8.601, 8.441], [-2.153, 4.322, 8.453], [-2.219, 12.994, 8.47], [-6.476, 12.995, 8.52], [-2.073, 8.739, 8.484], [0.016, -0.03, 9.753], [-4.348, 8.881, 9.832], [-0.024, 12.874, 9.945], [0.01, 4.449, 10.05], [-4.326, 12.98, 10.139], [0.019, 8.592, 10.286], [-4.172, 6.592, 11.093], [-0.28, 2.09, 11.262], [-4.405, 15.278, 11.58], [-4.182, 10.797, 11.731], [-0.403, 10.969, 11.96], [0.216, 6.347, 12.073], [1.81, 9.324, 12.498], [-6.303, 6.933, 12.587], [-6.88, 10.198, 12.788], [-2.035, 7.941, 13.056], [-3.094, 4.636, 13.29], [-5.447, 13.38, 13.424], [2.398, 7.11, 13.467], [-2.339, 10.286, 13.574], [-4.07, 6.857, 13.758], [0.927, 4.076, 13.725], [-0.506, 1.319, 13.829], [-1.191, 12.96, 13.816], [1.092, 11.112, 14.213], [-3.622, 14.649, 14.273], [-1.307, 5.829, 14.262], [-5.162, 11.15, 14.228], [0.021, 8.474, 14.376], [-6.489, 8.492, 14.48], [-0.961, 3.339, 15.074], [-3.037, 12.17, 15.098], [-4.191, 9.03, 15.131], [0.857, 6.183, 15.241], [2.221, 9.011, 15.335], [-5.757, 6.201, 15.367], [-1.558, 9.47, 15.954], [-6.737, 12.218, 15.94], [-5.225, 15.246, 16.04], [-0.215, 12.283, 15.986], [-8.107, 9.417, 16.029], [-3.033, 6.528, 16.04], [-2.303, 4.167, 16.873], [-4.48, 12.836, 16.89], [0.662, 10.032, 16.951], [-5.796, 10.037, 16.896], [-0.771, 7.059, 16.948], [-2.983, 15.759, 16.978], [1.712, 5.556, 17.482], [3.189, 8.564, 17.598], [-1.905, 11.447, 17.521], [0.254, 2.74, 17.523], [-4.803, 5.579, 17.57], [-3.261, 8.59, 17.479], [-0.568, 5.073, 18.42], [0.904, 7.998, 18.448], [-4.131, 10.87, 18.457], [-1.977, 2.224, 18.483], [-2.745, 13.754, 18.45], [-5.569, 8.033, 18.416], [-5.422, 13.414, 19.229], [-3.912, 16.3, 19.282], [-0.351, 10.521, 19.228], [-6.83, 10.527, 19.182], [-3.247, 4.747, 19.26], [-1.754, 7.632, 19.206], [0.993, 4.193, 20.131], [2.46, 7.071, 20.126], [-2.603, 9.939, 20.153], [-0.408, 1.323, 20.161], [-1.179, 12.857, 20.148], [-4.02, 7.156, 20.133], [-1.531, 5.652, 20.748], [-0.07, 8.525, 20.78], [-5.13, 11.42, 20.738], [1.363, 11.429, 20.749], [-3.704, 14.258, 20.765], [-6.538, 8.588, 20.769], [0.733, 6.198, 21.649], [2.202, 9.079, 21.65], [-2.867, 11.934, 21.666], [-0.716, 3.309, 21.659], [-5.758, 6.213, 21.625], [-4.298, 9.094, 21.73], [-6.694, 12.32, 22.412], [-5.229, 15.199, 22.435], [-1.622, 9.406, 22.492], [-8.109, 9.445, 22.458], [-0.218, 12.348, 22.44], [-3.081, 6.553, 22.461], [-4.45, 12.808, 23.364], [-2.961, 15.77, 23.367], [0.652, 10.041, 23.336], [-5.854, 10.019, 23.411], [-2.292, 4.166, 23.355], [-0.825, 7.038, 23.397]]}}], "notes_on_the_results": {"notes": ["the search could add or remove atoms at the chemical potentials given, as if from a reservoir, and the interface energy includes what that gained; had the two crystals been their only source, with pure elements left over, the same cells would give 1.16 J/m², or less if those elements reacted in turn", "the learned potential has this contact's own cell up to 4% from r²SCAN's, so its choice of cells, and the strain energy that the interface energy rests on, are less sure", "the calculated gap is 0.2 to 0.4 eV narrower than the measured one"]}, "run_times": ["structure search with the learned potential PET-MAD, 5 runs (68 to 217 atoms): 372 to 1,106 s each on 16 vCPUs (AMD EPYC, Intel Xeon).", "r²SCAN relaxation in our DFT code, 2 runs (217 atoms): 268 to 293 s each on 60 vCPUs (AMD EPYC, Intel Xeon).", "r²SCAN single point in our DFT code (217 atoms): 693 s on 60 vCPUs (AMD EPYC).", "r²SCAN single point in our DFT code (217 atoms): 221 s on 60 vCPUs (AMD EPYC)."]}